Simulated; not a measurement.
{"formula": "EuRh6Si4", "space_group": "P-6m2", "property": "Bader charges", "method": {"name": "r²SCAN, with Bader's analysis of the density", "program": "our DFT code", "known_error": "In our tests on over 100 crystals, our DFT code's and VASP's mean charges of an element differed by 0.01 e in the median, and by about 0.3 e at most, in perchlorates, where our DFT code's match a calculation with all the electrons."}, "notes": ["Sites are numbered by element in the order of the structure's list, and are given only where an element's atoms differ by 0.05 e or more.", "A Bader charge is not an oxidation state: in a salt it's usually smaller, and in an alloy it also counts how the atoms share the space.", "Our own script averages the atoms' charges, and gives any maximum of the density on a bond between two like atoms of a non-metal or metalloid to those atoms.", "Electrons between the atoms, as in an electride, count as an atom's unless the density has a maximum there.", "The remaining notes are on the crystal's structure and ground state.", "r²SCAN puts Eu's filled 4f levels too high, which narrows the gap of a compound of divalent Eu or closes it, and its volume can be 5% too small. It also binds trivalent Eu too weakly, by about 0.6 eV for each Eu atom beyond its usual error, in our test against measurement.", "r²SCAN can choose the wrong magnetic order in a metal."], "caution": "The crystal's structure or ground state is in some doubt; see the notes after the results.", "structure": {"cell": {"a": 7, "c": 3.775}, "sites": [["Eu", "1a", 0, 0, 0], ["Rh", "3j", 0.5331, 0.4669, 0], ["Rh", "3k", 0.2002, 0.7998, 0.5], ["Si", "1c", "1/3", "2/3", 0], ["Si", "3k", 0.7977, 0.2023, 0.5]], "relaxed_in": "r²SCAN", "starting_structure": "a guess, made by putting other elements into another crystal's structure, and relaxing or resizing it with learned potentials"}, "values": {"mean_charges_e": {"Eu": 1.42, "Rh": -0.68, "Si": 0.66}, "charges_of_unlike_sites_e": {"Si1": 0.94, "Si2": 0.57}, "mean_basin_volumes_Å3": {"Eu": 16.8, "Rh": 16.5, "Si": 11.0}}, "ground_state": {"method": "r²SCAN", "program": "our DFT code", "energy_above_hull_meV_per_atom": 0, "magnetic_order": "ferromagnetic", "kind_of_order_is_decided_in_this_method": false}, "notes_on_the_results": {"notes": ["The remaining notes are on the crystal's structure and ground state.", "The magnetic order is undecided, since the lowest states are too close to rank with confidence."]}, "run_times": {"this_property": ["Our DFT code, r²SCAN single point with Bader charges (11 atoms, 686 k-points, spin-polarised): 45 s on 16 vCPUs (Intel Xeon)."]}}